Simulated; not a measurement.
{"formula": "Cu7Al", "space_group": "Fm-3m", "property": "electric field gradients and quadrupole couplings", "method": {"name": "r²SCAN", "program": "dft", "known_error": "In our tests on 74 crystals, 83 quadrupole couplings of various elements lay typically 10% from the measured ones, and within 25% four times in five, though small ones can be far off."}, "notes": ["The gradients are for atoms at rest. Vzz is the tensor's principal value of largest size. A coupling is the size of eQVzz/h, for the isotope's tabulated quadrupole moment Q (Stone, IAEA, INDC(NDS)-0833, 2021). A site's number counts its element's sites in the structure's order."], "values": {"sites": {"Cu1": {"Vzz_1e21_V_per_m2": 0.0}, "Cu2": {"Vzz_1e21_V_per_m2": 2.05, "asymmetry": 0.41, "Vzz_axis": "along ⟨110⟩ (towards a neighbouring Al)", "isotope": "63Cu", "quadrupole_coupling_size_MHz": 10.9, "highest_NQR_line_MHz": 5.59}, "Al": {"Vzz_1e21_V_per_m2": 0.0}}}, "structure": {"cell": {"a": 7.222}, "sites": [["Cu", "4a", 0, 0, 0], ["Cu", "24d", 0, 0.25, 0.25], ["Al", "4b", 0.5, 0.5, 0.5]], "relaxed_in": "r²SCAN", "starting_structure": "a calculated one from the Alexandria database"}, "ground_state": {"method": "r²SCAN", "program": "dft", "energy_above_hull_meV_per_atom": 9, "magnetic_order": "none"}, "notes_on_the_results": {"notes": ["By Löwdin's projections, Cu2's d orbitals hold 9.78 electrons, and dxy + dx²−y² − (dxz + dyz)/2 − dz² is +0.04, with z along the axis of Vzz. These counts move charge from anions to cations, so they compare only between sites with like neighbours, and to about 0.03 electron. A positive imbalance makes Vzz more positive, but uneven p orbitals, which aren't counted, often outweigh it."]}, "run_times": {"this_property": ["r²SCAN single point with electric field gradients, 2 runs (8 atoms): 7 s (2,000 k-points) and 13 s (16×16×16 k-mesh) on 4 vCPUs (AMD EPYC).", "r²SCAN single point (8 atoms, 1,024 k-points): 8 s on 4 vCPUs (AMD EPYC).", "Together these used 1.9 vCPU-minutes."]}}